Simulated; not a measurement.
{"formula": "Mn5SnO12", "space_group": "C2/m", "property": "a calculation that gave no result", "of": {"calculation": "magnetocrystalline anisotropy", "settings": {"functional": "r2SCAN", "self-consistent": false}}, "method": {"name": "magnetocrystalline anisotropy, for the crystal as relaxed in r²SCAN+U+rVV10 (U = 1.7 eV on Mn)", "program": "dft"}, "notes": ["The remaining notes are on the crystal's structure and ground state.", "In our tests on oxides, the gap in r²SCAN with a U missed measured ones by 0.5 eV on average, and was about as often too wide as too narrow.", "r²SCAN+U+rVV10 can choose the wrong magnetic order, or give one to a crystal that really has none."], "structure": {"cell": {"a": 5.066, "b": 8.775, "c": 8.939, "beta": 100.89}, "sites": [["Mn", "2a", 0, 0, 0], ["Mn", "4g", 0, 0.3331, 0], ["Mn", "4h", 0, 0.1667, 0.5], ["Sn", "2d", 0, 0.5, 0.5], ["O", "4i", 0.1824, 0, 0.6121], ["O", "4i", 0.3687, 0, 0.1058], ["O", "8j", 0.1319, 0.1666, 0.8955], ["O", "8j", 0.2149, 0.3225, 0.6121]], "relaxed_in": "r²SCAN+U+rVV10 (U = 1.7 eV on Mn)", "starting_structure": "a calculated one from the Alexandria database"}, "ground_state": {"method": "r²SCAN+U+rVV10", "program": "dft", "energy_above_hull_meV_per_atom": 140, "magnetic_order": "ferromagnetic"}, "notes_on_the_results": {"notes": ["The anisotropy is not settled, since the spins' response to spin–orbit coupling comes out unstable. An unstable response may be the method's fault, or the calculated collinear order may be no minimum."]}, "run_times": {"this_calculation": ["r²SCAN single point with force-theorem magnetic anisotropy, stopped by an error, 3 runs (18 atoms, 54 k-points, spin-polarised): 26 s to 1.7 min each on 16 vCPUs (AMD EPYC), summing to 2.9 min."]}}